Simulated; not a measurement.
{"formula": "CaIrZnAl", "space_group": "C2/m", "property": "orbital make-up of the electronic states", "method": {"name": "r²SCAN, with Löwdin's projections of the states", "program": "our DFT code", "known_error": "In our tests on 61 crystals, our DFT code and VASP agreed within 0.05 eV on a centre and 1 point on a share nine times in ten, but another choice of orbitals often changes a share by 10 to 60% of itself, and typically moves a centre by 0.1 eV, or by 0.3 for an early metal's d and 0.7 for a metal's p."}, "notes": ["Our DFT code projects the states on free atoms' orbitals, made orthogonal by Löwdin's method, and our own script averages over energy, so counts and shares are approximate.", "A shell's centre is the mean energy of the middle 80% of its filled states, over all its element's atoms, and its marks are the means around their 10% and 90% points. Its count includes its share of the bonds, so a formally empty shell has one too.", "In our tests against measurement (in arXiv:1505.05245 and arXiv:2007.11150), r²SCAN put the d states of Zn and Cd 1.6 to 3.2 eV too high.", "Energies are from the Fermi level, and states are counted down to −12 eV, or −17 for Zn 3d and Al 3p. A shell may have gaps between its marks, so its centre is a mean and needn't be a level. Weight in a distant band can pull a mark far out, and the centre too.", "Densities of states are of both spins, and are converged to about 5%, except beside narrow peaks and in dips. Those at the Fermi level are averaged over about 0.1 eV, so beside a steep edge they take in its tail.", "The rest of the states lies in shells that aren't named, such as most elements' outer s, or in no orbital, as between the atoms. Most metals' empty p shells aren't projected on, so their neighbours' counts and shares take in part of that weight.", "The empty d shell of Ca is projected on for the shares, and not for the counts.", "The d shell of Ca is wide enough to take in part of the neighbours' states, so its weight at the Fermi level can be too high.", "These states are calculated without spin–orbit coupling, which would split Ir 5d."], "structure": {"cell": {"a": 10.578, "b": 4.073, "c": 7.284, "beta": 90.26}, "sites": [["Ca", "4i", 0.0562, 0, 0.247], ["Ir", "4i", 0.2221, 0, 0.7422], ["Zn", "4i", 0.3346, 0, 0.0559], ["Al", "4i", 0.3318, 0, 0.4382]], "relaxed_in": "r²SCAN", "starting_structure": "a calculated one from the Open Quantum Materials Database"}, "values": {"filled_shells": {"Ir 5d": {"electrons_per_atom": 8.6, "centre_eV": -2.64, "lower_mark_eV": -4.5, "upper_mark_eV": -1.3}, "Zn 3d": {"electrons_per_atom": 10.0, "centre_eV": -7.29, "lower_mark_eV": -7.5, "upper_mark_eV": -6.9}, "Al 3p": {"electrons_per_atom": 2.4, "centre_eV": -3.19, "lower_mark_eV": -6.6, "upper_mark_eV": -0.4}}, "states_at_the_fermi_level_per_eV_per_atom": 0.5, "mean_states_per_eV_per_atom_in_ranges_from_the_fermi_level": {"−1.5 to 0 eV": 0.42, "−0.3 to 0 eV": 0.5, "0 to 0.3 eV": 0.46, "0 to 1.5 eV": 0.45}, "shares_at_the_fermi_level_percent": {"Al 3p": 30, "Ir 5d": 21, "Ca 3d": 19, "Zn 3d": 1, "the rest": 31}, "states_at_the_fermi_level_per_eV_per_atom_of_its_element": {"Ca 3d": 0.37, "Ir 5d": 0.41, "Zn 3d": 0.012, "Al 3p": 0.59}}, "ground_state": {"method": "r²SCAN", "program": "our DFT code", "energy_above_hull_meV_per_atom": 72, "magnetic_order": "none"}, "notes_on_the_results": {"notes": ["Within 1.5 eV of the Fermi level the density of states, per eV and atom and averaged over about 0.1 eV, is highest (0.53) at −0.05 eV. Within 1.5 eV of the Fermi level it is lowest (0.28) at −1.25 eV."]}, "run_times": {"this_property": ["Our DFT code, r²SCAN single point with density of states, 2 runs (8 atoms, 405 k-points, 2,601-point k-mesh for the density of states): 32 s each on 16 vCPUs (AMD EPYC).", "Of these, the runs added for the analysis of the shells (methods run: r²SCAN) used 8.5 vCPU-minutes.", "Of these, the runs added for the analysis of the Fermi level (methods run: r²SCAN) used 8.5 vCPU-minutes.", "A calculation may also rest on runs that weren't added for it."]}}